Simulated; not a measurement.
{"formula": "ZrI3", "space_group": "Pmmn", "property": "relaxed structure and ground state", "method": {"name": "revPBE", "program": "dft", "in_general": "The crystal is relaxed with density functional theory in a plane-wave PAW code, using revPBE, a GGA functional, with spin. DFT starts from a learned potential's guess (PET-MAD or PET-OMat) where that lies near the starting structure, and from the starting structure too where the guess goes far. A few collinear magnetic orders are tried wherever a moment survives, and the relaxation keeps the starting symmetry unless such an order lowers it. All this is at 0 K, for perfectly ordered crystals, without zero-point energy, spin–orbit coupling, a Hubbard U or long-range dispersion forces.", "caveats": ["Spin–orbit coupling, which is left out, may narrow or close this gap. In our tests on 207 iodides, pooled over methods from PBE and r²SCAN to hybrids and G₀W₀, it took 0.2 eV off the gap in the median, and up to 0.5.", "An early structure has it in P6₃/mcm. This is the later one, in Pmmn, with Zr in pairs."]}, "caution": "Some of these results are doubtful; see the notes after them.", "structure": {"origin_choice": 2, "cell": {"a": 6.763, "b": 17.097, "c": 9.92}, "sites": [["Zr", "4f", 0.0185, 0.25, 0.2479], ["I", "2a", 0.25, 0.25, 1.001], ["I", "2b", 0.25, 0.75, 0.5137], ["I", "4e", 0.25, 0.1259, 0.3714], ["I", "4e", 0.25, 0.6302, 0.8712]], "relaxed_in": "revPBE", "starting_structure": "a calculated one from the Materials Project", "before_relaxation": {"space_group": "Pmmn", "origin_choice": 2, "cell": {"a": 6.68, "b": 13.194, "c": 7.6}, "sites": [["Zr", "4f", 0.0178, 0.25, 0.2469], ["I", "2a", 0.25, 0.25, 0.9266], ["I", "2b", 0.25, 0.75, 0.4424], ["I", "4e", 0.25, 0.0904, 0.4076], ["I", "4e", 0.25, 0.595, 0.9081]]}}, "values": {"volume_Å3_per_atom": 71.69, "density_g_per_cm3": 2.73, "formation_energy_eV_per_atom": -0.997, "band_gap_eV": 0.34, "least_direct_gap_eV": 0.34, "magnetic_order": "none"}, "notes_on_the_results": {"notes": ["Relaxed ZrI₃: space group Pmmn, 16 atoms in the primitive cell, 71.69 Å³ per atom, 2.73 g/cm³", "Neighbours: Zr has 6 I (3 at 2.91 and 3 at 2.98 Å) and 2 Zr at 3.13 and 3.63 Å [ZrI₆ octahedron, angles 87 to 94°]. I1 has 2 Zr at 2.91 Å (65° apart). I2 has 2 Zr at 2.98 Å (75° apart). I3 has 2 Zr at 2.91 Å (65° apart). I4 has 2 Zr at 2.98 Å (75° apart).", "The strongest bonds, judged by their lengths, form chains, and the shortest contact between those is I–I at 6.04 Å.", "DFT ends in this structure from a learned potential's guess, which lay near the starting structure.", "Formation energy: −0.997 eV per atom, from hcp Zr (space group P6_3/mmc) and solid I₂ (space group Cmce).", "Magnetism: no moments. No lower state came from starting with parallel or opposed spins.", "Band gap (revPBE): 0.34 eV, direct, at the zone-boundary point k = (0.5, 0.5, 0.5). Spin–orbit coupling, which is left out, may narrow or close this gap. In our tests on 207 iodides, pooled over methods from PBE and r²SCAN to hybrids and G₀W₀, it took 0.2 eV off the gap in the median, and up to 0.5. Here k is in the reciprocal axes of the conventional cell."], "on_the_method": {"caveats": ["Its layers, chains or molecules are all but unbound in this functional, so its volume probably depends on where the relaxation stopped."]}}, "run_times": {"this_calculation": ["The learned potential PET-MAD, first guess at the structure, which DFT may not use (16 atoms): 13 s on 4 vCPUs (AMD EPYC).", "revPBE single point, 5 runs (16 atoms): from 8 s (12 k-points, light settings) to 36 s (18 k-points, spin-polarised) on 4 vCPUs (AMD EPYC), summing to 1.8 min.", "revPBE relaxation, 3 runs (16 atoms): from 11 s (36 k-points, 3 steps) to 32 s (36 k-points, 16 steps) on 16 vCPUs (AMD EPYC), summing to 60 s.", "revPBE single point with band energies, 2 runs (16 atoms, 24 k-points): 12 s (bands at 17 k-points) and 18 s (bands at 42 k-points) on 16 vCPUs (AMD EPYC).", "Together these used 32 vCPU-minutes."]}}